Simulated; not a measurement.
{"formula": "Mg2HgCdSe4", "space_group": "I-42m", "property": "point defect", "of": {"defect": "F on Se's site"}, "method": {"name": "HSE06 supercell at one k-point, with the atoms held where r²SCAN+rVV10 left them after a search in PBEsol, and corrected for its size", "program": "VASP 6.6.1, with our DFT code for the band gap and the permittivities, and pydefect 0.10.1 for the correction"}, "notes": ["Charges from +1 to −1 were calculated, in a supercell of 48 atoms whose images lie 11.3 Å apart. There, at one mean-value k-point, away from Γ, VASP relaxed twelve defect structures with PBEsol, and then, with r²SCAN+rVV10, the best at each charge that the defect held. A relaxation stops, often at its first step in the second functional, once it is predicted to gain under 4 meV more in the first or 8 meV in the second, and that gain is counted. One that runs out of steps may have up to 50 meV left. The size correction (after Kumagai and Oba) uses a static permittivity of 9.5 to 10.3 by axis.", "Only the nearest neighbours are listed, so longer bonds may be left out.", "The remaining notes are on the crystal's structure and ground state.", "The gap in r²SCAN+rVV10 is typically 20 to 30% too narrow, by our tests.", "With spin–orbit coupling a gap in r²SCAN+rVV10 is usually too narrow, so it needn't be nearer the real one than the gap without."], "structure": {"cell": {"a": 6.047, "c": 11.946}, "sites": [["Mg", "4d", 0, 0.5, 0.25], ["Hg", "2a", 0, 0, 0], ["Cd", "2b", 0, 0, 0.5], ["Se", "8i", 0.2481, 0.2481, 0.3686]], "relaxed_in": "r²SCAN+rVV10", "starting_structure": "a calculated one from the Alexandria database"}, "values": {"host_band_gap_eV": 1.98, "stable_charges": [1, -1], "transition_levels": [{"charges": "+1/-1", "above_valence_band_eV": 1.72, "below_conduction_band_eV": 0.26}]}, "ground_state": {"method": "r²SCAN+rVV10", "program": "our DFT code", "energy_above_hull_meV_per_atom": 26, "magnetic_order": "none"}, "notes_on_the_results": {"notes": ["VASP then ran HSE06 on three of the defect's structures and on the perfect cell, with the atoms held. Those are the states that were stable in r²SCAN or might become so, and the hybrid hasn't tested any other charge. The valence-band top is the perfect cell's highest level, moved by r²SCAN's step from its k-point to the true top, and the gap of 2.0 eV is HSE06's by our DFT code. These values leave out spin–orbit coupling, which narrows the ground state's gap by 0.11 eV.", "As the Fermi level rises through the gap, the defect's charge goes from +1 to −1. (+1/−1) lies 1.72 eV above the valence-band top and 0.26 eV below the conduction-band bottom. It takes more than one electron at once (negative U), and there the charge 0 lies 0.24 eV higher by a hydrogen-like estimate.", "Counting from the valence-band top, the study from r²SCAN+rVV10's energies, in the same gap, has (+1/−1) at 1.47 eV.", "At a charge of +1, it has 2 Mg at 1.91 Å, where Se had 2 Mg at 2.56 Å, 1 Cd at 2.64 Å and 1 Hg at 2.67 Å (of which 1 Hg is now 4.02 Å away and 1 Cd is now 3.80 Å away), and lies 0.9 Å off the site, and one Hg atom has moved 0.7 Å away from the defect's site. At a charge of −1, it has 2 Mg at 1.89 Å, where Se had 2 Mg at 2.56 Å, 1 Cd at 2.64 Å and 1 Hg at 2.67 Å (of which 1 Hg is now 3.08 Å away and 1 Cd is now 3.46 Å away), and lies 1.4 Å off the site, and one Hg atom has moved 1.1 Å towards the defect's site."], "on_the_method": {"known_error": "Twenty donors' levels were 0.13 eV from measured ones on average, but the eight deeper than 0.1 eV were 0.3 off and the worst 1.2."}}, "run_times": {"this_property": ["Our DFT code, r²SCAN single point, 2 runs (8 atoms): 9 s (75 k-points) and 14 s (200 k-points) on 4 vCPUs (AMD EPYC).", "Our DFT code, r²SCAN single point with band energies, 2 runs (8 atoms, 75 k-points): 8 s (bands at 3 k-points) and 26 s (bands at 49 k-points) on 4 vCPUs (AMD EPYC).", "Our DFT code, HSE06 single point with band energies (8 atoms, 75 k-points, bands at 1 k-point): 48 s on 16 vCPUs (AMD EPYC).", "Our DFT code, r²SCAN single point with band energies (8 atoms, 5×5×5 k-mesh, bands at 4 k-points): 7 s on 4 vCPUs (Intel Xeon 6975P-C).", "Our DFT code, r²SCAN DFPT Γ-point phonons, permittivity and Born charges with their ground state (8 atoms, 75 k-points, 7×7×7 k-mesh for the density and further k-points of its own for the field's response): 2.9 min on 4 vCPUs (Intel Xeon Platinum 8488C).", "pydefect, finite-size charge corrections, 16 runs: 2 to 3 s each on 4 vCPUs (AMD EPYC), summing to 37 s.", "Its runs, timed or not, include those on the perfect crystal, and the semilocal search for the defect's structures."]}}